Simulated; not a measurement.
{"formula": "VO(PO4)", "space_group": "Cc", "property": "dielectric response", "method": {"name": "r²SCAN perturbation theory, at 0 K", "program": "dft", "known_error": "In our tests against measurements, in r²SCAN, electronic permittivities under 5, in transition metals' compounds, were typically 10% off (4 crystals), and static ones under 20 were 4% off (85, mostly measured at room temperature)."}, "notes": ["The indices and the reflectance, at normal incidence, hold well below the gap and above the vibrations, and the polarisability is by Clausius and Mossotti's relation. A single permittivity is a mean over directions, and the single index and the reflectance follow from the mean electronic permittivity. The principal indices are listed lowest first, and the birefringence is their spread.", "Tensors have x along a and y in the plane of a and b, and a Born tensor is that of the atom at its site's listed position, with a row for each direction of the field. An element's sites are numbered in the structure's order.", "The listed frequencies are harmonic, at Γ and transverse, with each degenerate set given once. Stability away from Γ wasn't calculated.", "The static permittivity is for a cell that keeps its shape, so it leaves out any part from a piezoelectric strain.", "The remaining notes are on the crystal's structure and ground state.", "In our tests on thirteen oxides of pentavalent V, the gap in r²SCAN was from 13% narrower than the measured one to 30% wider, and more often wider."], "values": {"static_permittivity": 12.2, "electronic_permittivity": 4.25, "ionic_permittivity": 7.92, "refractive_index": 2.06, "principal_refractive_indices": [1.974, 2.069, 2.137], "birefringence": 0.163, "reflectance_below_the_gap": 0.12, "electronic_polarisability_Å3_per_formula_unit": 10.2, "static_permittivity_tensor": [[13.5, 0, -3.0], [0, 11.7, 0], [-3.0, 0, 11.3]], "electronic_permittivity_tensor": [[4.42, 0, -0.28], [0, 4.28, 0], [-0.28, 0, 4.05]], "born_charges_e": [{"site": "V", "mean": 5.13, "tensor": [[5.58, 0.86, -0.77], [2.12, 4.81, -0.23], [-0.57, 1.52, 5.01]]}, {"site": "P", "mean": 5.26, "tensor": [[5.53, -0.07, -0.57], [0.07, 5.23, -0.12], [-0.59, -0.05, 5.01]]}, {"site": "O1", "mean": -2.19, "tensor": [[-1.52, -0.99, -0.31], [-0.81, -3.32, -0.97], [-0.3, -1.26, -1.74]]}, {"site": "O2", "mean": -2.43, "tensor": [[-3.19, -0.95, 1.73], [-1.26, -1.82, 0.81], [1.51, 0.45, -2.28]]}, {"site": "O3", "mean": -1.12, "tensor": [[-1.0, 0.21, -0.83], [0.13, -0.46, 0.31], [-0.87, 0.2, -1.89]]}, {"site": "O4", "mean": -2.38, "tensor": [[-3.7, 0.67, 1.37], [1.2, -1.63, -0.54], [1.46, -0.29, -1.8]]}, {"site": "O5", "mean": -2.27, "tensor": [[-1.7, -0.93, -0.63], [-1.06, -2.81, -1.32], [-0.64, -1.42, -2.3]]}], "infrared_active_frequencies_cm-1": [107, 130, 150, 156, 165, 193, 224, 232, 246, 289, 292, 298, 312, 329, 340, 351, 366, 378, 426, 429, 450, 458, 470, 545, 567, 589, 614, 634, 640, 927, 939, 977, 988, 1003, 1010, 1038, 1069, 1073, 1160], "permittivity_that_each_adds": [0.0, 0.05, 0.05, 0.03, 0.02, 0.12, 0.0, 0.25, 0.14, 0.86, 0.27, 0.15, 0.01, 0.91, 0.03, 1.46, 1.11, 0.39, 0.01, 0.03, 0.0, 0.09, 0.34, 0.0, 0.06, 0.02, 0.03, 0.0, 0.0, 0.23, 0.24, 0.16, 0.26, 0.5, 0.08, 0.0, 0.0, 0.01, 0.0], "other_optical_frequencies_cm-1": [], "highest_polar_longitudinal_frequency_cm-1": 1202}, "structure": {"cell": {"a": 7.241, "b": 6.946, "c": 7.253, "beta": 116.2}, "sites": [["V", "4a", 0, 0.2308, 0], ["P", "4a", 0.2084, 0.3753, 0.7094], ["O", "4a", 0.0482, 0.4936, 0.0433], ["O", "4a", 0.0989, 0.2445, 0.7983], ["O", "4a", 0.1932, 0.1548, 0.1932], ["O", "4a", 0.3059, 0.2461, 0.6056], ["O", "4a", 0.3739, 0.4956, 0.8789]], "relaxed_in": "r²SCAN", "starting_structure": "a calculated one from the Materials Project"}, "ground_state": {"method": "r²SCAN", "program": "dft", "energy_above_hull_meV_per_atom": 0, "magnetic_order": "none"}, "notes_on_the_results": {"notes": ["Of the 7.92 that the ions add to the mean permittivity, 1.46 comes from the vibration at 351 cm⁻¹ (kinetic energy 59% O and 34% V), 1.11 from that at 366 cm⁻¹ (76% O, 13% V and 11% P) and 0.91 from that at 329 cm⁻¹ (57% O and 41% V). The lowest vibration that adds 0.1 or more is at 193 cm⁻¹ (76% O and 16% V), and adds 0.12. The polar vibrations' mean frequency, weighted by what each adds and taken over inverse squares, is 347 cm⁻¹. That leaves out those under 150 cm⁻¹, which together add only 0.05.", "The lowest optical vibration's kinetic energy is 89% O, and the highest one's 70% O and 26% P."]}, "run_times": {"this_property": ["r²SCAN DFPT Γ-point phonons, permittivity and Born charges with their ground state (14 atoms, 96 k-points, further k-points of its own for the field's response): 2.8 min on 4 vCPUs (Intel Xeon 6975P-C)."]}}